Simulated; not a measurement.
{"formula": "Bi2TiO5", "space_group": "Cmc2_1", "property": "lattice thermal conductivity", "of": {"temperature_K": 300}, "method": {"name": "the phonons' Boltzmann equation with three-phonon, four-phonon and isotope scattering, and wave-like tunnelling between branches, on forces from r²SCAN", "program": "The DFT code, phono3py 4.13 and FourPhonon 1.3, with our own scripts for the force constants", "known_error": "In our test of r²SCAN near 300 K on 7 crystals with such strongly damped phonons, it was typically a factor of 1.4 from the measured value, and mostly too low."}, "notes": ["The crystal is taken as perfectly ordered, and any mixing of its elements on one kind of site, as in a solid solution, would usually lower the conductivity, and greatly if their masses differ widely.", "The conductivity is a mean over directions, for the perfect lattice as it is at 0 K, whether or not that survives to this temperature.", "The force constants were fitted to the forces in 86 randomly displaced supercells, with Born charges found by perturbation theory with r²SCAN.", "The strongest bonds set the cubic forces' share, which says little of a loosely held atom.", "The carriers' medians are weighted by the heat that each mode carries, and that of the free path needn't be the product of the other two. These medians follow whichever modes still carry the heat, so more scattering can raise them.", "Branches are counted from the lowest at each wavevector.", "The phonons' mesh has 486 wavevectors, and a listed mode's share of the heat is that of all its equivalent wavevectors together. The modes nearest Γ also stand for the longer waves that the mesh misses, so their shares, and those of the lowest frequencies, depend on the mesh. The four-phonon rates are sampled at random, so the lifetime and share of a mode that is scattered mostly that way can be far off.", "Tunnelling between branches is in the conductivity, and is left out of the shares of the heat and of the medians.", "The grains' walls are taken to scatter every phonon. The values by axis within one grain have the bulk crystal's tunnelling.", "Wavevectors q are in the reciprocal axes of the conventional cell.", "The vibrations are calculated without spin–orbit coupling, which can shift them with such heavy atoms.", "The remaining notes are on the crystal's structure and ground state.", "With spin–orbit coupling a gap in r²SCAN is usually too narrow, so it needn't be nearer the real one than the gap without."], "caution": "Some of these results are doubtful; see the notes after them.", "values": {"conductivity_W_per_m_K": 1.3, "conductivity_by_axis_W_per_m_K": {"a": 1.1, "b": 1.3, "c": 1.6}, "isotopically_pure_conductivity_W_per_m_K": 1.3, "conductivity_in_100_nm_grains_W_per_m_K": 1.2, "conductivity_by_axis_within_one_100_nm_grain_W_per_m_K": {"a": 1.0, "b": 1.1, "c": 1.4}, "frequency_below_which_heat_is_carried_in_100_nm_grains_cm-1": {"50%": 53, "90%": 533}, "percent_of_heat_by_the_lowest_three_branches_in_100_nm_grains": 50, "lattice_thermal_diffusivity_mm2_per_s": 0.62, "isochoric_heat_capacity_MJ_per_m3_K": 2.16, "heat_carriers": {"median_free_path_nm": 5.4, "median_speed_km_per_s": 1.9, "median_lifetime_ps": 3.5, "percent_of_heat_capacity_that_carries_half_the_heat": 1.1}, "frequency_below_which_heat_is_carried_cm-1": {"50%": 38, "90%": 502}, "percent_of_heat_by_frequency_cm-1": {"0 to 100": 66, "100 to 200": 7, "200 to 300": 8, "300 to 400": 3, "400 to 500": 6, "500 to 600": 3, "600 to 700": 1, "700 to 800": 4, "over 800": 1}, "percent_of_heat_by_branch": {"1": 22, "2": 21, "3": 16, "4": 1, "5": 1, "6": 1, "7 to 48": 37}, "modes_that_carry_the_most_heat": [{"branch": 1, "at": "q = (0, 1/9, 0)", "equivalent_wavevectors": 2, "frequency_cm-1": 14, "speed_km_per_s": 2.1, "lifetime_ps": 62, "percent_of_heat": 4.0}, {"branch": 2, "at": "q = (0, 0, 1/9)", "equivalent_wavevectors": 2, "frequency_cm-1": 15, "speed_km_per_s": 2.2, "lifetime_ps": 58, "percent_of_heat": 3.9}, {"branch": 1, "at": "q = (1/3, 1/9, 0)", "equivalent_wavevectors": 4, "frequency_cm-1": 18, "speed_km_per_s": 1.8, "lifetime_ps": 50, "percent_of_heat": 3.9}, {"branch": 3, "at": "q = (0, 1/9, 0)", "equivalent_wavevectors": 2, "frequency_cm-1": 25, "speed_km_per_s": 3.5, "lifetime_ps": 17, "percent_of_heat": 3.0}, {"branch": 2, "at": "q = (0, 1/9, 0)", "equivalent_wavevectors": 2, "frequency_cm-1": 18, "speed_km_per_s": 2.4, "lifetime_ps": 32, "percent_of_heat": 2.6}, {"branch": 2, "at": "q = (1/3, 0, 0)", "equivalent_wavevectors": 2, "frequency_cm-1": 18, "speed_km_per_s": 2.5, "lifetime_ps": 27, "percent_of_heat": 2.6}, {"branch": 1, "at": "q = (1/3, 1/9, 1/9)", "equivalent_wavevectors": 8, "frequency_cm-1": 23, "speed_km_per_s": 1.8, "lifetime_ps": 16, "percent_of_heat": 2.3}, {"branch": 1, "at": "q = (1/3, 0, 1/9)", "equivalent_wavevectors": 4, "frequency_cm-1": 20, "speed_km_per_s": 2.0, "lifetime_ps": 20, "percent_of_heat": 1.9}], "heat_capacity_weighted_anharmonic_linewidth_percent_of_frequency": 6.0, "cubic_forces_at_classical_thermal_displacements_percent_of_harmonic": 15, "four_phonon_percent_of_heat_carrying_phonons_scattering": 20, "tunnelling_percent_of_conductivity": 35}, "structure": {"cell": {"a": 15.939, "b": 5.596, "c": 5.562}, "sites": [["Bi", "8b", 0.1693, 0.2063, 0], ["Ti", "4a", 0, 0.3087, 0.4531], ["O", "4a", 0, 0.4205, 0.7658], ["O", "8b", 0.094, 0.1467, 0.3856], ["O", "8b", 0.2458, 0.0297, 0.7122]], "relaxed_in": "r²SCAN", "starting_structure": "a calculated one from the Materials Project"}, "ground_state": {"method": "r²SCAN", "program": "dft", "energy_above_hull_meV_per_atom": 14, "magnetic_order": "none"}, "notes_on_the_results": {"notes": ["The conductivity would be 18% higher without four-phonon scattering, and unchanged in the relaxation-time approximation.", "Our own correction for the longest sound waves, which phono3py's mesh samples poorly, gives 10% of the conductivity.", "Tunnelling isn't calculated again for the mean values without four-phonon scattering, with one isotope of each element and in grains, but is held at 0.47 W/(m K).", "By the fitted force constants, the lowest optical mode at Γ is 60 cm⁻¹, moving the atoms mostly along c, with 80% of its kinetic energy on Bi and 18% on O; and the lowest mode of the waves that double the cell, at the zone-boundary point q = (1, 0, 0), is 33 cm⁻¹, with 89% of its kinetic energy on Bi and 10% on O. Under 40 cm⁻¹ the fit can be off by tens of cm⁻¹, and can hide a weak instability.", "At 300 K its phonons are strongly damped. Heat then also shifts their frequencies, which is left out, and can change the value by a third or more.", "A separate calculation of its harmonic spectrum, by frozen waves, found no imaginary mode at its own wavevectors.", "The remaining notes are on the crystal's structure and ground state.", "Only estimates put some other structures of this formula higher, so one may still be lower. They rest partly on a stored DFT result in the DFT code's r²SCAN+rVV10, shifted by a fit to the scale of the DFT code's r²SCAN, and partly on a structure that a learned potential relaxed, and DFT didn't.", "Without spin–orbit coupling, a wide gap in r²SCAN of an oxide of Bi is typically within about 10% of the measured edge of absorption."]}, "run_times": {"this_property": ["Drawing of randomly displaced supercells: 2 s on 4 vCPUs (AMD EPYC).", "r²SCAN single point, 54 runs: from 8 s (48 atoms, 2×2×2 k-mesh) to 28 s (80 atoms, 2×2×2 k-mesh) on 16 vCPUs (AMD EPYC), summing to 14 min.", "r²SCAN single point, 36 runs: from 15 s (48 atoms, 4 k-points) to 39 s (64 atoms, 4 k-points) on 4 vCPUs (AMD EPYC), summing to 17 min.", "r²SCAN DFPT permittivity and Born charges with their ground state (16 atoms, 36 k-points, further k-points of its own for the field's response): 16 s on 16 vCPUs (AMD EPYC).", "phono3py and FourPhonon, phonon Boltzmann transport with three-phonon scattering and randomly sampled four-phonon processes, after a fit of force constants to given forces (16 atoms, 486 three-phonon q-points): 4.3 min on 16 vCPUs (AMD EPYC).", "Together these used 6.0 vCPU-hours."]}}